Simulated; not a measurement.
{"formula": "Zr2ZnGe2", "space_group": "C2/m", "property": "plasma frequency and Fermi velocity", "method": {"name": "r²SCAN", "program": "The DFT code and BoltzTraP2 26.3.1", "known_error": "In our tests on 28 metals, its plasma frequencies missed the measured ones by 13% in the median and were mostly too high, most of all in the magnets Fe and FeSn, at 1.7 and 2.6 times the measured."}, "notes": ["The sums over the Fermi surface are at 300 K, without spin–orbit coupling. The plasma frequency is Drude's, unscreened. All electrons are taken to have one mean free path λ, which isn't calculated. Correlations that make electrons heavier are left out."], "caution": "Some of these results are doubtful; see the notes after them.", "values": {"plasma_frequency_eV": 2.06, "rms_fermi_velocity_1e5_m_per_s": 3.56, "resistivity_times_mean_free_path_1e-16_ohm_m2": 46.9, "lowest_plasma_frequency_eV": 1.67, "highest_plasma_frequency_eV": 2.43, "resistivity_times_mean_free_path_along_best_axis_1e-16_ohm_m2": 34.2, "resistivity_times_mean_free_path_along_worst_axis_1e-16_ohm_m2": 68.7}, "structure": {"cell": {"a": 10.353, "b": 3.917, "c": 9.764, "beta": 116.05}, "sites": [["Zr", "4i", 0.0135, 0, 0.1772], ["Zr", "4i", 0.1908, 0, 0.6071], ["Zn", "4i", 0.2976, 0, 0.171], ["Ge", "4i", 0.3578, 0, 0.9373], ["Ge", "4i", 0.4595, 0, 0.6063]], "relaxed_in": "r²SCAN", "starting_structure": "a calculated one from the Alexandria database"}, "ground_state": {"method": "r²SCAN", "program": "dft", "energy_above_hull_meV_per_atom": 40, "magnetic_order": "none"}, "notes_on_the_results": {"notes": ["The plasma frequency is 2.43 eV at 6° from a, 2.02 at 6° from the normal to the ab plane and 1.67 along b, with a root mean square of 2.06. On their own k-mesh, these sums have 0.23 states per eV and atom at the Fermi level.", "The resistivity times λ is 34.2 × 10⁻¹⁶ Ω m² at 7° from a, 49.3 at 7° from the normal to the ab plane and 68.7 along b, with a harmonic mean of 46.9.", "A check of the slopes at some points suggests that the interpolation makes the plasma frequency about 4% too low."]}, "run_times": {"this_property": ["r²SCAN single point with band energies, 21 runs (10 atoms, 288 k-points): from 12 s (bands at 134 k-points) to 55 s (bands at 2,117 k-points) on 16 vCPUs (AMD EPYC), summing to 12 min.", "BoltzTraP2, band interpolation and Boltzmann transport, 4 runs (10 atoms, 7 bands): from 4 s (134 irreducible k-points) to 25 s (2,466 irreducible k-points) on 4 vCPUs (Intel Xeon), summing to 38 s.", "BoltzTraP2, band interpolation and Boltzmann transport, 2 runs (10 atoms, 7 bands): 2.3 min (6,912 irreducible k-points) and 13 min (14,817 irreducible k-points) on 32 vCPUs.", "Together these used 11 vCPU-hours."]}}